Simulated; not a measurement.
{"formula": "Mg4Pd5Sn4", "space_group": "R3m", "property": "relaxed structure and formation energy", "method": {"name": "r²SCAN", "program": "dft", "known_error": "On alloys and other crystals with few anions or none in our tests, it missed measured formation enthalpies by 0.05 eV per atom and volumes by 1.5% on average. Its competing phases and elements may have used any of our builds. Put on one zero, their energies agreed within 0.13 meV per atom in nine of ten, but about one magnetic run in fifty ended in another state."}, "notes": ["A learned potential took the relaxation's first steps, and DFT finished it. No distortion of lower symmetry was looked for, except any that an order of spins or orbitals brings, so the crystal may be unstable against one.", "The values with spin–orbit coupling rest on a further run, with no atom moved. All the others leave it out.", "The hull is built from a list of measured and predicted phases of these elements, in the same method. Most of those were relaxed by a learned potential and then loosely by DFT, which in a few left the potential's cell as it was.", "In our tests the cohesive energies of 22 transition metals missed by 0.4 eV per atom on average, and a compound carries its elements' errors in proportion.", "The states at the Fermi level are averaged over about 0.1 eV.", "A label such as Mg1 counts that element's sites, in the structure's order.", "The formation energy is relative to hcp Mg, fcc Pd (ferromagnetic in r²SCAN, unlike the real metal; the moments lower that metal by about 10 meV per Pd atom) and grey Sn.", "Our list of phases has no other structure of this formula, so none was compared.", "r²SCAN puts grey tin, the reference for Sn, about 0.1 eV per atom too far below white tin, the metal (against the real difference in Mehl et al., arXiv:2010.07168). So a metal's formation energy can be about 0.1 eV too high for each Sn atom, as our fit to measured intermetallics also finds, with a wide scatter. That changes its energy above the hull only where elemental Sn is a competing phase."], "values": {"formation_energy_eV_per_atom": -0.597, "energy_above_hull_meV_per_atom": 1, "cohesive_energy_eV_per_atom": 3.7, "band_gap_eV": 0.0, "states_at_fermi_level_per_eV_per_atom": 0.4, "unenhanced_sommerfeld_coefficient_mJ_per_K2_per_mol_of_atoms": 0.94, "density_g_per_cm3": 7.21, "volume_Å3_per_atom": 19.57, "magnetic_order": "none", "formation_energy_with_spin_orbit_eV_per_atom": -0.593, "band_gap_with_spin_orbit_eV": 0.0, "states_at_fermi_level_with_spin_orbit_per_eV_per_atom": 0.4, "dimensions_of_bonding": 3, "is_polar": true, "nearest_neighbours_Å": {"Mg–Pd": 2.66, "Pd–Sn": 2.69}, "neighbours": {"Mg1": "5 Pd (1 at 2.66, 3 at 2.79 and 1 at 2.85 Å) and 6 Sn (3 at 3.12 and 3 at 3.18 Å)", "Mg2": "7 Pd (3 at 2.69, 3 at 2.78 and 1 at 2.82 Å) and 3 Sn at 3.14 Å [3 more Sn at 3.28 Å]", "Mg3 and Mg4": "4 Pd at 2.72 to 2.80 Å and 6 Sn at 3.14 to 3.17 Å", "Pd1 and Pd4": "4 Mg at 2.66 to 2.75 Å and 4 Sn at 2.69 to 2.75 Å", "Pd2": "4 Sn (3 at 2.71 and 1 at 2.78 Å), 4 Mg (3 at 2.79 and 1 at 2.82 Å) and 3 Pd at 3.15 Å", "Pd3": "4 Mg (3 at 2.69 and 1 at 2.80 Å), 4 Sn (1 at 2.76 and 3 at 2.79 Å) and 3 Pd at 3.13 Å", "Pd5": "4 Sn (3 at 2.77 and 1 at 2.79 Å), 4 Mg (3 at 2.78 and 1 at 2.85 Å) and 6 Pd (3 at 3.13 and 3 at 3.15 Å)", "Sn1 and Sn2": "4 Pd at 2.71 to 2.78 Å and 6 Mg at 3.12 to 3.17 Å", "Sn3": "7 Pd (3 at 2.71, 1 at 2.76 and 3 at 2.77 Å) and 3 Mg at 3.18 Å [3 more Mg at 3.28 Å]", "Sn4": "5 Pd (1 at 2.69 and 4 at 2.79 Å) and 6 Mg at 3.14 Å"}, "lowest_mixture_of_other_formulas": [{"formula": "Mg2Pd3Sn2", "space_group": "R3m", "share_of_atoms": 0.538, "formation_energy_eV_per_atom": -0.64, "structure_is_from": "OQMD"}, {"formula": "MgPdSn", "space_group": "F-43m", "share_of_atoms": 0.462, "formation_energy_eV_per_atom": -0.55, "structure_is_from": "OQMD"}], "energy_above_that_mixture_meV_per_atom": 1}, "structure": {"cell": {"a": 4.484, "c": 43.823}, "sites": [["Mg", "3a", 0, 0, 0], ["Mg", "3a", 0, 0, 0.2451], ["Mg", "3a", 0, 0, 0.4975], ["Mg", "3a", 0, 0, 0.7478], ["Pd", "3a", 0, 0, 0.0607], ["Pd", "3a", 0, 0, 0.3095], ["Pd", "3a", 0, 0, 0.5614], ["Pd", "3a", 0, 0, 0.81], ["Pd", "3a", 0, 0, 0.935], ["Sn", "3a", 0, 0, 0.1226], ["Sn", "3a", 0, 0, 0.373], ["Sn", "3a", 0, 0, 0.6245], ["Sn", "3a", 0, 0, 0.8713]], "relaxed_in": "r²SCAN", "before_relaxation": {"source": "a guess, made by putting other elements into another crystal's structure, and relaxing or resizing it with learned potentials", "space_group": "R3m", "cell": {"a": 4.492, "c": 43.75}, "sites": [["Mg", "3a", 0, 0, 0], ["Mg", "3a", 0, 0, 0.245], ["Mg", "3a", 0, 0, 0.4972], ["Mg", "3a", 0, 0, 0.7476], ["Pd", "3a", 0, 0, 0.0605], ["Pd", "3a", 0, 0, 0.3093], ["Pd", "3a", 0, 0, 0.5612], ["Pd", "3a", 0, 0, 0.8099], ["Pd", "3a", 0, 0, 0.9352], ["Sn", "3a", 0, 0, 0.123], ["Sn", "3a", 0, 0, 0.3733], ["Sn", "3a", 0, 0, 0.6247], ["Sn", "3a", 0, 0, 0.8711]]}}, "notes_on_the_results": {"notes": ["The relaxed crystal is itself among the listed phases, one built by analogy with a form of Mg₄Pd₅Sb₄.", "No lower state came from starting with parallel spins."]}, "run_times": {"relaxation_and_ground_state": ["The learned potential PET-MAD, first guess at the structure, which DFT may not use (13 atoms): 11 s on 4 vCPUs (AMD EPYC).", "r²SCAN single point, 5 runs (13 atoms): from 15 s (128 k-points, light settings) to 42 s (432 k-points) on 4 vCPUs (AMD EPYC), summing to 2.2 min.", "r²SCAN relaxation, 2 runs (13 atoms): 13 s (169 k-points, 5 steps) and 17 s (432 k-points, 4 steps) on 16 vCPUs (AMD EPYC).", "r²SCAN single point with band energies (13 atoms, 196 k-points, bands at 104 k-points): 19 s on 16 vCPUs (AMD EPYC).", "r²SCAN single point with density of states (13 atoms, 100 k-points, 800-point k-mesh for the density of states): 14 s on 16 vCPUs (AMD EPYC).", "r²SCAN+SOC single point with density of states (13 atoms, 100 k-points, 800-point k-mesh for the density of states): 46 s on 16 vCPUs (AMD EPYC).", "Together these used 38 vCPU-minutes."]}}